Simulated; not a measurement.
{"formula": "PtSi", "space_group": "Pnma", "property": "relaxed structure and ground state", "method": {"name": "vdW-DF-cx", "program": "VASP 6.6.1", "in_general": "The crystal is relaxed with density functional theory in VASP, a plane-wave PAW code, using vdW-DF-cx, a nonlocal van der Waals functional, with spin. DFT starts from a learned potential's guess (PET-MAD or PET-OMat) where that lies near the starting structure, and from the starting structure too where the guess goes far. A few collinear magnetic orders are tried wherever a moment survives, and the relaxation keeps the starting symmetry unless such an order lowers it. All this is at 0 K, for perfectly ordered crystals, without zero-point energy, spin–orbit coupling or a Hubbard U. VASP gives the energies, forces and stresses, and our own optimiser moves the atoms and the cell, with the stress corrected for the finite cutoff."}, "structure": {"cell": {"a": 5.617, "b": 3.608, "c": 5.936}, "sites": [["Pt", "4c", 0.0028, 0.25, 0.1923], ["Si", "4c", 0.3219, 0.25, 0.916]], "relaxed_in": "vdW-DF-cx", "starting_structure": "a measured one from the Crystallography Open Database", "before_relaxation": {"space_group": "Pnma", "cell": {"a": 5.577, "b": 3.587, "c": 5.916}, "sites": [["Pt", "4c", 0.0044, 0.25, 0.1922], ["Si", "4c", 0.323, 0.25, 0.917]]}}, "values": {"volume_Å3_per_atom": 15.04, "density_g_per_cm3": 12.32, "formation_energy_eV_per_atom": -0.681, "band_gap_eV": 0.0, "magnetic_order": "none"}, "measured": ["Measured at an unlisted temperature: a = 5.577 Å, b = 3.587 Å and c = 5.916 Å (Graeber et al., Acta Crystallographica B 29, 1991, 1973; COD 2106969). The relaxed volume is 1.6% larger. In the measured cell, the relaxed fractional coordinates put every atom within 0.01 Å of its measured place."], "notes_on_the_results": {"notes": ["Relaxed PtSi: space group Pnma, 8 atoms in the primitive cell, 15.04 Å³ per atom, 12.32 g/cm³", "Neighbours: Pt has 6 Si at 2.43 to 2.64 Å and 4 Pt (2 at 2.89 and 2 at 2.91 Å). Si has 6 Pt at 2.43 to 2.64 Å and 2 Si at 2.87 Å.", "Formation energy: −0.681 eV per atom, from fcc Pt (space group Fm-3m) and Si (space group Fd-3m).", "Magnetism: no moments. No lower state came from starting with parallel spins.", "Band gap (vdW-DF-cx): none, so it is a metal. Its electrons could fill whole bands, but these overlap the next by at least 1.61 eV. The density of states at the Fermi level, averaged over about 0.1 eV, is 0.24 per eV per atom."]}, "run_times": {"this_calculation": ["VASP, vdW-DF-cx single point, 4 runs (8 atoms): from 31 s (54 k-points, spin-polarised, light settings) to 65 s (192 k-points, spin-polarised, light settings) on 16 vCPUs (AMD EPYC), summing to 2.9 min.", "The learned potential PET-OMat, finite-difference Hessian to precondition DFT's relaxation, 2 runs (8 atoms): 10 to 11 s each on 4 vCPUs (AMD EPYC).", "VASP, vdW-DF-cx relaxation, 2 runs (8 atoms): 2.0 min (160 k-points, 5 steps) and 4.6 min (400 k-points, 4 steps) on 16 vCPUs (AMD EPYC).", "VASP, vdW-DF-cx single point with band energies (8 atoms, 400 k-points, bands at 198 k-points): 2.3 min on 16 vCPUs (AMD EPYC).", "Together these used 3.2 vCPU-hours."]}}